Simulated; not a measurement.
{"formula": "Tl2Mn2CrS6", "space_group": "C2/m", "property": "orbital make-up of the electronic states", "method": {"name": "r²SCAN, with Löwdin's projections of the states", "program": "our DFT code", "known_error": "In our tests on 61 crystals, our DFT code and VASP agreed within 0.05 eV on a centre and 1 point on a share nine times in ten, but another choice of orbitals often changes a share by 10 to 60% of itself, and typically moves a centre by 0.1 eV, or by 0.3 for an early metal's d and 0.7 for a metal's p."}, "notes": ["Our DFT code projects the states on free atoms' orbitals, made orthogonal by Löwdin's method, and our own script averages over energy, so counts and shares are approximate.", "A shell's centre is the mean energy of the middle 80% of its filled states, over all its element's atoms, and its marks are the means around their 10% and 90% points. Its count includes its share of the bonds, so a formally empty shell has one too.", "Energies are from the Fermi level, and states are counted down to −12 eV, or −17 for Tl 6s, Tl 6p, Cr 3d and S 3p. A shell may have gaps between its marks, so its centre is a mean and needn't be a level. Weight in a distant band can pull a mark far out, and the centre too.", "Densities of states are of both spins, and are converged to about 5%, except beside narrow peaks and in dips. Those at the Fermi level are averaged over about 0.1 eV, so beside a steep edge they take in its tail.", "The rest of the states lies in shells that aren't named, such as most elements' outer s, or in no orbital, as between the atoms. Most metals' empty p shells aren't projected on, so their neighbours' counts and shares take in part of that weight.", "These states are calculated without spin–orbit coupling, which would split Tl 6p.", "The remaining notes are on the crystal's structure and ground state.", "Without a U, r²SCAN can turn an insulating sulfide or selenide with moments into a metal, as r²SCAN did GaV₄S₈ in our tests, though most such metals had no gap in HSE06 either.", "r²SCAN can give a metal moments that are too large, or that the real one lacks, and can choose the wrong order."], "structure": {"cell": {"a": 6.112, "b": 10.537, "c": 7.701, "beta": 104.97}, "sites": [["Tl", "4g", 0, 0.1651, 0], ["Mn", "4h", 0, 0.3322, 0.5], ["Cr", "2c", 0, 0, 0.5], ["S", "4i", 0.2794, 0, 0.3268], ["S", "8j", 0.2237, 0.1669, 0.6756]], "relaxed_in": "r²SCAN", "starting_structure": "a calculated one from the Alexandria database"}, "values": {"filled_shells": {"Tl 6s": {"electrons_per_atom": 1.8, "centre_eV": -5.31, "lower_mark_eV": -7.2, "upper_mark_eV": -2.0}, "Tl 6p": {"electrons_per_atom": 1.0, "centre_eV": null, "lower_mark_eV": null, "upper_mark_eV": -1.2}, "Mn 3d": {"electrons_per_atom": 5.2, "centre_eV": -3.86, "lower_mark_eV": -5.2, "upper_mark_eV": -2.2}, "Cr 3d": {"electrons_per_atom": 4.7, "centre_eV": -2.73, "lower_mark_eV": -6.0, "upper_mark_eV": -1.3}, "S 3p": {"electrons_per_atom": 4.7, "centre_eV": -3.47, "lower_mark_eV": -5.7, "upper_mark_eV": -1.4}}, "states_at_the_fermi_level_per_eV_per_atom": 0.36, "mean_states_per_eV_per_atom_in_ranges_from_the_fermi_level": {"−1.5 to 0 eV": 0.3, "−0.3 to 0 eV": 0.26, "0 to 0.3 eV": 0.36, "0 to 1.5 eV": 0.47}, "shares_at_the_fermi_level_percent": {"S 3p": 47, "Mn 3d": 28, "Tl 6p": 12, "Cr 3d": 5, "Tl 6s": 2, "the rest": 6}, "states_at_the_fermi_level_per_eV_per_atom_of_its_element": {"Tl 6s": 0.04, "Tl 6p": 0.23, "Mn 3d": 0.56, "Cr 3d": 0.18, "S 3p": 0.31}}, "ground_state": {"method": "r²SCAN", "program": "our DFT code", "energy_above_hull_meV_per_atom": 5, "magnetic_order": "ferromagnetic"}, "notes_on_the_results": {"notes": ["Part of Tl 6p lies far down, among the s bands, which pull its lower mark down to −13.5 eV, and can pull its centre too, which comes out at −5.86 eV, so neither is given as a value.", "Within 1.5 eV of the Fermi level the density of states, per eV and atom and averaged over about 0.1 eV, is highest (0.91) at the upper end of that range. Within 1.5 eV of the Fermi level it is lowest (0.069) at −0.45 eV."]}, "run_times": {"this_property": ["Our DFT code, r²SCAN single point with density of states (11 atoms, 245 k-points, 1,521-point k-mesh for the density of states, spin-polarised): 2.6 min on 16 vCPUs (Intel Xeon)."]}}